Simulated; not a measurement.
{"formula": "FeTi2O5", "space_group": "C2/c", "property": "lattice thermal conductivity", "of": {"temperature_K": 300}, "method": {"name": "the phonons' Boltzmann equation with three-phonon, four-phonon and isotope scattering but none by spins, and wave-like tunnelling between branches, on forces from r²SCAN+U", "program": "The DFT code, phono3py 4.13 and FourPhonon 1.3, with our own scripts for the force constants", "known_error": "In our test of r²SCAN near 300 K on 44 crystals that are bonded in three dimensions, it lay typically 13% above single crystals' measured values and 50% above polycrystals', and one in ten was off by a factor of 2. None of those was a metal or a magnet, or held hydrogen."}, "notes": ["The crystal is taken as perfectly ordered, and any mixing of its elements on one kind of site, as in a solid solution, would usually lower the conductivity, and greatly if their masses differ widely.", "The conductivity is a mean over directions, for the perfect lattice as it is at 0 K, whether or not that survives to this temperature.", "The force constants were fitted to the forces in 46 randomly displaced supercells, with Born charges found by perturbation theory with PBEsol+U, on the crystal as relaxed in that, with a U of 3.5 eV on Fe.", "The forces are those of the antiferromagnetic state that was calculated, at 0 K. Heat that the spins carry is left out, and so is their scattering of phonons. That scattering would lower the lattice's part, above all where the spins are disordered. In our test at 300 K, MnF₂, MnO and MnTe, and NiO and Fe₂O₃ with a U, came out at 0.7 to 1.4 times their measured conductivities, but Cr₂O₃ at 3.4 times.", "The strongest bonds set the cubic forces' share, which says little of a loosely held atom.", "The carriers' medians are weighted by the heat that each mode carries, and that of the free path needn't be the product of the other two. These medians follow whichever modes still carry the heat, so more scattering can raise them.", "Branches are counted from the lowest at each wavevector.", "The phonons' mesh has 450 wavevectors, and a listed mode's share of the heat is that of all its equivalent wavevectors together. The modes nearest Γ also stand for the longer waves that the mesh misses, so their shares, and those of the lowest frequencies, depend on the mesh.", "Tunnelling between branches is in the conductivity, and is left out of the shares of the heat and of the medians.", "An element's sites are numbered in the order in which the structure lists them.", "The heat capacity and the diffusivity too are the vibrations' alone.", "Wavevectors q are in the reciprocal axes of the conventional cell.", "The remaining notes are on the crystal's structure and ground state.", "In our tests on oxides, the gap in r²SCAN with a U missed measured ones by 0.5 eV on average, and was about as often too wide as too narrow.", "r²SCAN+U can choose the wrong magnetic order, or give one to a crystal that really has none."], "structure": {"cell": {"a": 10.064, "b": 5.201, "c": 7.047, "beta": 110.59}, "sites": [["Fe", "4a", 0, 0, 0], ["Ti", "8f", 0.1336, 0.4832, 0.2186], ["O", "4e", 0, 0.2128, 0.25], ["O", "8f", 0.0858, 0.362, 0.9426], ["O", "8f", 0.1972, 0.1808, 0.6664]], "relaxed_in": "r²SCAN+U (U = 2.5 eV on Fe and 1.4 eV on Ti)", "starting_structure": "a calculated one from the Open Quantum Materials Database"}, "values": {"conductivity_W_per_m_K": 6.0, "conductivity_by_axis_W_per_m_K": {"a": 5.5, "b": 6.1, "c": 6.5}, "isotopically_pure_conductivity_W_per_m_K": 6.1, "conductivity_in_100_nm_grains_W_per_m_K": 4.5, "conductivity_by_axis_within_one_100_nm_grain_W_per_m_K": {"a": 4.0, "b": 4.5, "c": 5.2}, "frequency_below_which_heat_is_carried_in_100_nm_grains_cm-1": {"50%": 98, "90%": 305}, "percent_of_heat_by_the_lowest_three_branches_in_100_nm_grains": 66, "lattice_thermal_diffusivity_mm2_per_s": 2.1, "isochoric_heat_capacity_MJ_per_m3_K": 2.92, "heat_carriers": {"median_free_path_nm": 29, "median_speed_km_per_s": 3.7, "median_lifetime_ps": 5.7, "percent_of_heat_capacity_that_carries_half_the_heat": 0.7}, "frequency_below_which_heat_is_carried_cm-1": {"50%": 82, "90%": 253}, "percent_of_heat_by_frequency_cm-1": {"0 to 50": 21, "50 to 100": 42, "100 to 150": 15, "150 to 200": 7, "200 to 250": 5, "250 to 300": 3, "300 to 350": 2, "350 to 400": 1, "over 400": 4}, "percent_of_heat_by_branch": {"1": 21, "2": 32, "3": 22, "4": 2, "5": 1, "6": 1, "7 to 48": 21}, "modes_that_carry_the_most_heat": [{"branch": 2, "at": "q = (1/5, 0, 0)", "equivalent_wavevectors": 2, "frequency_cm-1": 27, "speed_km_per_s": 3.8, "lifetime_ps": 90, "percent_of_heat": 4.1}, {"branch": 3, "at": "q = (0, 1/9, 0)", "equivalent_wavevectors": 2, "frequency_cm-1": 57, "speed_km_per_s": 7.9, "lifetime_ps": 18, "percent_of_heat": 3.6}, {"branch": 2, "at": "q = (0, 1/9, 0)", "equivalent_wavevectors": 2, "frequency_cm-1": 29, "speed_km_per_s": 4.0, "lifetime_ps": 50, "percent_of_heat": 2.6}, {"branch": 3, "at": "q = (1/5, 1/9, 0)", "equivalent_wavevectors": 4, "frequency_cm-1": 77, "speed_km_per_s": 7.4, "lifetime_ps": 8.2, "percent_of_heat": 2.5}, {"branch": 3, "at": "q = (0, 0, 1/5)", "equivalent_wavevectors": 2, "frequency_cm-1": 83, "speed_km_per_s": 7.8, "lifetime_ps": 9.4, "percent_of_heat": 2.4}, {"branch": 1, "at": "q = (1/5, 1/9, −1/5)", "equivalent_wavevectors": 4, "frequency_cm-1": 50, "speed_km_per_s": 3.9, "lifetime_ps": 21, "percent_of_heat": 2.1}, {"branch": 2, "at": "q = (1/5, 0, −1/5)", "equivalent_wavevectors": 2, "frequency_cm-1": 44, "speed_km_per_s": 4.3, "lifetime_ps": 26, "percent_of_heat": 2.1}, {"branch": 3, "at": "q = (1/5, 0, −1/5)", "equivalent_wavevectors": 2, "frequency_cm-1": 81, "speed_km_per_s": 7.5, "lifetime_ps": 8.3, "percent_of_heat": 2.0}], "heat_capacity_weighted_anharmonic_linewidth_percent_of_frequency": 3.0, "cubic_forces_at_classical_thermal_displacements_percent_of_harmonic": 15, "four_phonon_percent_of_heat_carrying_phonons_scattering": 6, "tunnelling_percent_of_conductivity": 13}, "ground_state": {"method": "r²SCAN+U", "program": "dft", "energy_above_hull_meV_per_atom": 18, "magnetic_order": "antiferromagnetic"}, "notes_on_the_results": {"notes": ["The conductivity would be 5% higher without four-phonon scattering, and unchanged in the relaxation-time approximation.", "Our own correction for the longest sound waves, which phono3py's mesh samples poorly, gives 14% of the conductivity.", "The grains' walls are taken to scatter every phonon. The conductivity in grains includes 0.80 W/(m K) of tunnelling, which was calculated again with the walls' scattering added to the modes' widths. The values by axis within one grain include tunnelling.", "Tunnelling isn't calculated again for the mean values without four-phonon scattering and with one isotope of each element, but is held at 0.80 W/(m K).", "By the fitted force constants, the lowest optical mode at Γ is 133 cm⁻¹, moving the atoms mostly along a, with 84% of its kinetic energy on Ti and 16% on O; and the lowest mode of the waves that double the cell, at q = (0, 0, 1/2), is 88 cm⁻¹, moving the atoms mostly along a, with 50% of its kinetic energy on Ti, 25% on O (10% on O3) and 25% on Fe. A mode can be low because its atoms are heavy, so these shares needn't show which atom is held most loosely.", "A separate calculation of its harmonic spectrum, by frozen waves, found no imaginary mode at its own wavevectors.", "The remaining notes are on the crystal's structure and ground state.", "Another structure of this formula, one from the Materials Project in space group Cmcm, lies 16 meV per atom below the crystal."]}, "run_times": {"this_property": ["Drawing of randomly displaced supercells: 3 s on 4 vCPUs (AMD EPYC).", "r²SCAN+U single point, 50 runs (spin-polarised): from 78 s (96 atoms, 2×2×2 k-mesh) to 15 min (160 atoms, 2×2×2 k-mesh) on 16 vCPUs, summing to 3.1 h.", "PBEsol+U single point, 2 runs (32 atoms, 36 k-points, spin-polarised): 21 to 23 s each on 4 vCPUs (AMD EPYC).", "PBEsol+U single point (32 atoms, 120 k-points, spin-polarised): 88 s on 16 vCPUs (Intel Xeon).", "PBEsol+U search for the lowest filling of the orbitals (32 atoms, 9 k-points, spin-polarised, light settings): 67 s on 4 vCPUs (AMD EPYC).", "PBEsol+U relaxation (32 atoms, 36 k-points, spin-polarised, 9 steps): 19 s on 16 vCPUs (AMD EPYC).", "PBEsol+U single point with band energies, 3 runs (32 atoms, 120 k-points, spin-polarised): from 34 s (bands at 15 k-points) to 79 s (bands at 75 k-points) on 16 vCPUs (Intel Xeon), summing to 2.5 min.", "PBEsol+U DFPT permittivity and Born charges with their ground state (32 atoms, 72 k-points, further k-points of its own for the field's response, spin-polarised): 6.2 min on 16 vCPUs (AMD EPYC).", "phono3py and FourPhonon, phonon Boltzmann transport with three-phonon scattering and randomly sampled four-phonon processes, after a fit of force constants to given forces (16 atoms, 450 three-phonon q-points): 7.7 min on 16 vCPUs (AMD EPYC).", "Together these used 55 vCPU-hours."]}}